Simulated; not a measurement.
{"formula": "La4GeBi", "space_group": "C2/c", "property": "Bader charges", "method": {"name": "r²SCAN, with Bader's analysis of the density", "program": "our DFT code", "known_error": "In our tests on over 100 crystals, our DFT code's and VASP's mean charges of an element differed by 0.01 e in the median, and by about 0.3 e at most, in perchlorates, where our DFT code's match a calculation with all the electrons."}, "notes": ["Sites are numbered by element in the order of the structure's list, and are given only where an element's atoms differ by 0.05 e or more.", "A Bader charge is not an oxidation state: in a salt it's usually smaller, and in an alloy it also counts how the atoms share the space.", "Our own script averages the atoms' charges, and gives any maximum of the density on a bond between two like atoms of a non-metal or metalloid to those atoms.", "Electrons between the atoms, as in an electride, count as an atom's unless the density has a maximum there.", "The values leave out spin–orbit coupling."], "caution": "The crystal's structure or ground state is in some doubt; see the notes after the results.", "structure": {"cell": {"a": 9.065, "b": 14.606, "c": 6.408, "beta": 112.18}, "sites": [["La", "8f", 0.1015, 0.1828, 0.0628], ["La", "8f", 0.206, 0.4196, 0.3505], ["Ge", "4e", 0, 0.9981, 0.25], ["Bi", "4e", 0, 0.6187, 0.25]], "relaxed_in": "r²SCAN", "starting_structure": "a calculated one from the Alexandria database"}, "values": {"mean_charges_e": {"La": 0.82, "Ge": -1.58, "Bi": -1.7}, "charges_of_unlike_sites_e": {"La1": 0.71, "La2": 0.93}, "mean_basin_volumes_Å3": {"La": 30.8, "Ge": 29.6, "Bi": 43.8}}, "ground_state": {"method": "r²SCAN", "program": "our DFT code", "energy_above_hull_meV_per_atom": 108, "magnetic_order": "ferromagnetic", "kind_of_order_is_decided_in_this_method": false}, "notes_on_the_results": {"notes": ["The remaining notes are on the crystal's structure and ground state.", "The magnetic order is undecided, since a rougher run with opposed spins, which are slight within the atomic spheres, ended near or below parallel spins and wasn't followed up. DFT often gives a metal weak moments that the real one lacks, so this one's may not be real."]}, "run_times": {"this_property": ["Our DFT code, r²SCAN single point with Bader charges (12 atoms, 240 k-points, spin-polarised): 12 min on 16 vCPUs (Intel Xeon)."]}}